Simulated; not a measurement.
{"material": "amorphous Sn₈Te₈₅S₇", "family": "selector and phase-change alloys", "design": {"base": "Te", "second": "Sn", "second_percent": 8, "third": "S", "third_percent": 7, "fourth": null, "fourth_percent": 0}, "nominal_atomic_percent": {"S": 7.0, "Sn": 8.0, "Te": 85.0}, "method": "One cell of this glass, which learned potentials quenched from the melt and DFT then relaxed. One cell's values scatter about the glass's. The melts were cooled under a load, which was chosen to bring six trial glasses near their measured densities. So fast a quench leaves more disorder than a real glass has, and the composition may really crystallise or unmix. VASP then calculated the cells in r²SCAN+rVV10 at one k-point, without spin. A learned potential proposes how the ions follow a strain or a field, and directions in which it slides are pinned. That can leave one cell's modulus a fifth too high. The moduli are Voigt's averages, an upper bound. Neighbours are counted within 0.4 Å of the sum of their covalent radii but not across four-membered rings, and their means are over the atoms. The mean bond length averages each kind of bond's median. The formation energy is from the elements' crystals and molecules, with no correction. The electrons' responses are plain r²SCAN's. The spectrum is of independent electrons on a finer mesh, with the empty bands raised by HSE06's shift. Tauc's line is fitted where α is 100,000 to 400,000 per cm. The index is at 1550 nm, from that spectrum alone. The index leaves out the defects' absorption, below the Tauc gap or under 0.25 eV in r²SCAN. A nearly gapless cell's index can be a fifth from the others'.", "check_against_measurements": {"summary": "Against measurements on chalcogenide films and glasses, this method's mean error, and its root-mean-square error in a change, were: density 3% low and 4% (32 cases, and 1 with no value); Young's modulus 14% low and 20% (32 cases); index 7% high and 11% (18 cases); dielectric constant κ 4% high and 24% (8 cases, and 2 with no value); Tauc gap 22% low and 29% (27 cases). Over amorphous materials of all sorts, they were 1% high and 2% for 50 bond lengths, and 1% high and 13% for 53 coordination numbers. Between like materials the Tauc gap did no better than predicting no change. There were too few cases to judge dielectric constant κ. No formation energy or thermal conductivity was compared.", "properties": {"density": {"bar": "met", "least_change_taken_as_resolved": "10%"}, "Young's modulus": {"bar": "missed, with an error in a change of 20%, against a bar of 13% and 44% for predicting no change", "least_change_taken_as_resolved": "22%"}, "refractive index": {"bar": "missed, with an error in a change of 11%, against a bar of 3.5% and 22% for predicting no change", "least_change_taken_as_resolved": "13%"}, "mean bond length": {"bar": "missed, with an error in a change of 2.7% among films, against a bar of 2% and 22% for predicting no change", "least_change_taken_as_resolved": "4%"}, "mean coordination number": {"bar": "missed, with an error in a change of 13% (15% among films), against a bar of 10% and 69% for predicting no change", "least_change_taken_as_resolved": "17%"}}, "failed": {"Tauc gap, between like materials": "an error in a change of 29%, against a bar of 9% and 24% for predicting no change"}}, "atoms_in_the_cell": {"S": 7, "Sn": 8, "Te": 85}, "density_g_per_cm3": 5.754, "youngs_modulus_gpa": 21.827, "mean_coordination": 2.56, "mean_bond_length_angstrom": 2.855, "formation_energy_ev_per_atom": 0.057, "refractive_index": 5.33, "tauc_gap_ev": 0.401, "bulk_modulus_gpa": 18.544, "shear_modulus_gpa": 8.371, "hse06_gap_between_levels_at_gamma_ev": 0.505, "failures": ["It gave no response to a field. The electrons didn't reach self-consistency."], "structure_from_the_learned_potential": {"cubic_cell_side_angstrom": 15.007, "positions_angstrom": {"S": [[14.821, 7.525, 11.411], [10.865, 12.412, 5.437], [0.832, 14.302, 3.86], [14.008, 12.299, 6.802], [0.988, 1.08, 7.144], [0.888, 10.562, 9.439], [13.046, 12.355, 10.427]], "Sn": [[9.611, 14.685, 6.299], [0.304, 13.155, 9.009], [13.921, 10.062, 11.012], [11.708, 11.831, 7.852], [8.577, 11.682, 4.335], [2.815, 9.975, 12.066], [13.272, 13.607, 4.617], [13.405, 7.34, 13.604]], "Te": [[8.532, 13.088, 10.645], [6.549, 12.105, 12.372], [9.451, 14.927, 14.325], [2.594, 12.856, 11.364], [11.548, 14.641, 2.257], [4.283, 6.232, 3.309], [2.682, 6.632, 13.065], [10.623, 13.3, 12.475], [4.91, 7.812, 1.166], [2.35, 0.378, 5.314], [12.737, 11.04, 0.82], [1.873, 7.721, 3.86], [1.205, 7.203, 8.122], [14.255, 11.108, 3.131], [3.144, 14.705, 13.759], [11.992, 5.471, 2.631], [6.167, 0.407, 4.846], [13.832, 1.919, 9.859], [4.685, 13.477, 3.061], [6.811, 2.855, 9.47], [12.605, 2.106, 3.417], [6.913, 9.501, 2.275], [9.338, 2.466, 13.003], [4.43, 10.525, 14.51], [14.215, 13.666, 12.844], [13.558, 6.113, 6.366], [14.786, 5.187, 2.03], [13.194, 1.29, 12.453], [0.37, 10.541, 13.488], [13.677, 8.652, 4.546], [2.985, 4.305, 14.611], [5.914, 9.589, 5.062], [9.096, 6.049, 0.2], [0.977, 3.885, 10.203], [6.36, 1.149, 0.277], [10.994, 14.432, 8.805], [2.659, 2.985, 3.883], [8.411, 9.123, 14.649], [10.309, 5.4, 8.747], [4.646, 3.161, 11.58], [8.862, 0.01, 3.442], [8.608, 9.108, 5.949], [8.63, 10.741, 8.293], [9.278, 5.568, 12.141], [12.25, 9.003, 8.603], [6.449, 5.695, 12.555], [2.654, 11.514, 1.416], [3.455, 5.648, 10.548], [5.619, 0.125, 9.345], [12.258, 4.896, 12.653], [5.828, 0.362, 12.362], [6.492, 13.36, 1.059], [10.781, 3.545, 0.18], [0.293, 7.577, 0.689], [7.175, 13.107, 6.571], [8.687, 6.038, 3.108], [8.755, 3.239, 3.272], [10.899, 5.541, 6.016], [2.909, 1.768, 9.773], [2.156, 4.67, 6.057], [11.612, 9.36, 12.754], [5.217, 8.908, 9.004], [4.611, 3.695, 7.718], [9.914, 9.094, 10.283], [3.658, 1.505, 0.959], [5.929, 3.152, 3.616], [14.992, 9.599, 7.133], [10.641, 2.58, 8.855], [8.491, 2.38, 7.064], [6.402, 5.569, 6.499], [7.105, 6.781, 8.845], [2.847, 12.586, 7.029], [12.359, 1.106, 5.985], [3.561, 8.186, 6.94], [14.711, 3.31, 6.462], [6.738, 9.249, 12.423], [10.265, 11.947, 1.524], [6.45, 4.515, 0.044], [0.549, 14.274, 0.287], [0.68, 3.029, 13.384], [4.423, 12.396, 9.261], [0.024, 1.983, 0.886], [2.95, 10.263, 3.968], [11.467, 7.713, 1.056], [13.091, 6.242, 10.121]]}}, "structure_relaxed_by_dft": {"cubic_cell_side_angstrom": 15.138, "positions_angstrom": {"S": [[14.938, 7.595, 11.536], [10.964, 12.485, 5.414], [0.769, 14.164, 4.131], [14.041, 12.336, 6.919], [0.922, 1.196, 7.249], [0.872, 10.629, 9.449], [13.344, 12.554, 10.688]], "Sn": [[9.863, 14.884, 6.271], [0.325, 13.23, 9.143], [14.039, 10.142, 11.054], [11.647, 11.865, 7.777], [8.453, 11.865, 4.341], [2.864, 10.138, 12.01], [13.334, 13.566, 4.733], [13.526, 7.497, 13.722]], "Te": [[8.814, 13.346, 10.675], [6.853, 12.323, 12.42], [9.614, 0.032, 14.426], [2.735, 13.007, 11.332], [11.735, 14.665, 2.31], [4.511, 6.448, 3.385], [2.937, 6.725, 13.155], [10.936, 13.738, 12.5], [4.933, 8.003, 1.113], [2.236, 0.307, 5.518], [12.896, 11.016, 0.869], [2.167, 7.907, 3.953], [1.248, 7.275, 8.01], [14.354, 11.12, 3.253], [3.148, 14.912, 13.957], [12.059, 5.45, 2.746], [6.276, 0.45, 4.936], [13.814, 1.77, 9.899], [4.904, 13.732, 3.21], [6.415, 3.017, 9.598], [12.976, 2.089, 3.395], [7.022, 9.637, 2.079], [9.432, 2.632, 13.191], [4.507, 10.668, 14.439], [14.632, 13.566, 13.044], [13.348, 6.224, 6.551], [14.811, 5.218, 1.947], [13.641, 1.286, 12.611], [0.428, 10.594, 13.501], [13.6, 8.753, 4.657], [3.373, 4.52, 14.777], [6.0, 9.868, 5.009], [9.139, 6.05, 0.258], [0.789, 3.78, 10.193], [6.552, 0.998, 0.175], [11.298, 14.501, 8.758], [2.368, 2.865, 3.787], [8.566, 9.181, 14.78], [10.363, 4.989, 9.267], [4.386, 3.054, 11.616], [9.102, 0.033, 3.459], [8.681, 9.267, 5.932], [8.719, 10.8, 8.328], [9.45, 5.7, 12.307], [12.357, 9.127, 8.677], [6.525, 5.914, 12.491], [2.776, 11.669, 1.275], [3.294, 5.632, 10.557], [5.66, 0.129, 9.37], [12.407, 5.011, 12.854], [5.805, 0.368, 12.375], [6.627, 13.433, 1.148], [10.858, 3.682, 0.35], [0.235, 7.631, 0.722], [7.432, 13.328, 6.703], [8.562, 6.145, 3.192], [8.514, 3.443, 3.543], [10.995, 4.645, 6.451], [2.707, 1.723, 9.692], [1.961, 4.802, 5.755], [11.774, 9.537, 12.891], [5.243, 8.786, 9.38], [4.375, 3.789, 7.719], [10.03, 9.219, 10.331], [3.946, 1.525, 0.966], [5.602, 3.083, 3.643], [15.114, 9.715, 7.149], [9.875, 2.239, 9.561], [8.634, 2.341, 7.028], [6.29, 5.617, 6.636], [7.27, 6.811, 8.85], [2.844, 12.702, 6.994], [12.576, 1.034, 5.926], [3.684, 8.491, 7.164], [14.663, 3.713, 6.59], [7.019, 9.472, 12.467], [10.486, 12.072, 1.57], [6.379, 4.526, 14.887], [0.709, 14.412, 0.409], [0.724, 2.963, 13.337], [4.498, 12.516, 9.197], [15.125, 2.01, 0.742], [3.082, 10.505, 3.833], [11.524, 7.673, 1.129], [13.252, 6.167, 10.334]]}}, "run_times": ["melt and quench on a learned NEP in LAMMPS, and an anneal on PET-MAD-S 1.6, 6 runs (100 atoms): 823 to 995 s each on 4 vCPUs (AMD EPYC).", "r²SCAN+rVV10 relaxation in VASP, 6 runs (100 atoms): 1,017 to 2,514 s each on 16 vCPUs (AMD EPYC, Intel Xeon).", "r²SCAN response to a field in VASP, with no result, 3 runs: 103 to 10,444 s each on 16 vCPUs (AMD EPYC, Intel Xeon).", "r²SCAN+rVV10 elastic constants in VASP, 5 runs (100 atoms): 1,126 to 1,966 s each on 16 vCPUs (AMD EPYC, Intel Xeon).", "HSE06 levels in VASP, 4 runs (100 atoms): 219 to 490 s each on 16 vCPUs (AMD EPYC, Intel Xeon).", "r²SCAN optical spectrum in VASP, 4 runs (100 atoms): 561 to 960 s each on 16 vCPUs (AMD EPYC).", "r²SCAN response to a field in VASP (100 atoms): 15,809 s on 16 vCPUs (AMD EPYC).", "r²SCAN+rVV10 elastic constants in VASP, with no result: 210 s on 16 vCPUs (AMD EPYC)."]}